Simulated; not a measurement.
{"step": "Rh(hfac)(CO)2* → Rh(CO)2* + hfac*", "covered_by": "H*, 18 in the cell, or 10.1 a nm²", "abbreviations": {"hfac": "hexafluoroacetylacetonate, C5HO2F6"}, "face": "Rh(211)", "about": "Part of a network of reactions for the thermal atomic layer deposition of Rh on itself. The slab was cut from the crystal at rev-vdW-DF2's lattice (a = 3.811 Å), and is 8.4 Å thick, with its lowest 50% of atoms held. It has (111) terraces three atoms wide, between (100) steps. In rev-vdW-DF2's tests of this slab with Cl, CO and an adatom, a finer k-mesh than the energies' moved an energy of adsorption by up to 0.02 eV (1.3%), a wider cell (where the site was the same) by 0.006 eV (0.4%), and more held layers by 0.03 eV (1.7%), where the percentages are of those energies' mean size. The clean slab has no moment in rev-vdW-DF2, but r²SCAN+rVV10 has a magnetic state that is 2 meV an atom lower, which isn't used.", "method": "Plane-wave PAW DFT in our DFT code. rev-vdW-DF2 made the structures and vibrations, from starts that learned potentials proposed, and r²SCAN+rVV10, optB88-vdW and RPBE are single points on those structures. optB88-vdW is close kin to rev-vdW-DF2, so their agreement shows little. RPBE has no dispersion, so it binds large fragments too weakly, to the slab and to each other. A star marks what is adsorbed. Energies are electronic, with no zero-point energy unless they say so. PET-MAD ran with D3 dispersion. The slab is Rh120, with its lowest 60 atoms held, in a cell of 1.78 nm² by 25 Å, with a dipole correction. Its k-mesh is 2×2 shifted for structures and 2×2 shifted for energies, which are extrapolated from a Gaussian smearing of 0.2 eV. Each energy had a search for lower electronic states. rev-vdW-DF2's also tested for a magnet, and the other methods have spin only where it found one. In a bond or a structure the slab's atoms are marked (s) and the layer's (l), and z is from the slab's highest atom under the layer alone. Atoms count as bonded within 1.22 times the sum of their covalent radii plus 0.1 Å, and hollows of different stacking aren't told apart. Wavenumbers are with the slab held still, so by the reduced mass the stretch of a bond to one of its atoms is too low, by up to about half where that atom is much the lighter. The layer is held still too, so the stretch of a heavy atom's bond to one of its light atoms can be several times too low. The layer's copies are spectators, and whatever the equation names is added to them. Every structure has that same count, which stay whole on the slab but are arranged anew, and its energy is taken against the layer alone, as its own search arranged it, which needn't be the lowest way. What is added can squeeze the spectators into the rest of a small cell, which can cost more than on a wide face at this coverage. Only a metal atom that is added, bare or in a complex, may bond to spectators, and not if one of its ligands is their like. Any other bond to one counts as another species, and so as another step. Whether such a layer would form, or last at a process's temperature, isn't tested here. Each reactant and product is at its lowest found, in a cell of its own with the whole layer. But Rh(hfac)(CO)2* was sought by landing the free molecule, so a lower form may lie behind a barrier. A path may pass through such a form, and the values still count from the given one.", "the_layer_alone_in_rev-vdW-DF2": {"copies_by_their_bonds": {"H to 2 Rh": 10, "H to 3 Rh": 8}}, "search": "The learned potential PET-MAD began 64 scans, tried tops in 96 further arrangements of the spectators, and refined the lowest. Another search began from a low pose of Rh(hfac)(CO)2* that DFT had relaxed. DFT tried only the lowest few paths, and a lower one may exist. Moves between sites, of the spectators too, are taken to be faster than the step.", "known_errors": ["Against 15 barriers of small molecules on Ru, Rh, Ir and NiAl, derived from measurements (three are those of functionals that match molecular beams, one of them RPBE), the mean absolute error was 0.41 eV (46% of the mean size) in rev-vdW-DF2, 0.50 (55%) in r²SCAN+rVV10, 0.35 (39%) in optB88-vdW and 0.16 (18%) in RPBE. On average rev-vdW-DF2 put the 7 from the gas 0.56 eV (77%) too low, the 5 splittings on the surface 0.29 eV (31%) too low and the 3 recombinations 0.28 eV (22%) too high. In rev-vdW-DF2, 29 differences between them of over 0.2 eV (0.87 on average) were 58% off, and 86% had the right sign. So rev-vdW-DF2 missed our pass mark (0.2 eV and 25%, with differences under 50% off and 85% right in sign). RPBE met it. Trends between faces are barely tested. No measured case had a halogen, a precursor or a large ligand, or was on Mo or a silicide.", "In all 26 whole reactions that were checked against tabulated enthalpies (of metal halides, carbonyls and RuO₄), all four methods put the way from the gaseous precursor to the film too far uphill, by a mean 1.6 to 1.9 eV a molecule (47% to 57% of the mean size). Their spread doesn't show this error, and how it's shared among the steps is unknown.", "That check is of clean faces. Among spectators only two values were checked, water's binding among O on Ru and CO's barrier to burning among O on Rh (with 0.44 of a layer, against the measured 0.5), and the mean absolute error was 0.18 eV (20% of the mean size) in rev-vdW-DF2, 0.33 (37%) in r²SCAN+rVV10, 0.18 (21%) in optB88-vdW and 0.27 (30%) in RPBE. These are too few for a pass.", "A lower arrangement may exist. A fragment that is no step's reactant has seldom had such a start.", "Of 161 random states and tops on covered faces, a search twice as long from another seed found one lower by over 0.1 eV for 29 (18%), by 1.12 eV at most, and only a higher one for 25. It found one for 1 of the 2 that had none.", "In 14 random cases with no spin in the narrower cells, VASP's r²SCAN+rVV10 gave the saddles' heights over their two ends within 0.008 eV of this program's on average (1.0% of their mean size), and 0.04 eV at worst."], "outcome": "The top is a saddle that was converged on DFT's forces, with a negative curvature along its mode. DFT relaxations from its two sides gave the structures before and after it. Those could stop at 0.05 eV/Å, so either may be a shelf and no true minimum. It's the highest point of a path of several stages, not all of which DFT followed. The reactants are still whole on both sides of this saddle, so it only changes how they're bound. ", "top_above_the_reactants_eV": {"covered": {"rev-vdW-DF2": 1.05, "r²SCAN+rVV10": 1.17, "optB88-vdW": 1.04, "RPBE": 0.64, "range": "0.53 eV, 54% of their mean size (0.13 eV without RPBE)"}, "clean": {"rev-vdW-DF2": 0.55, "r²SCAN+rVV10": 0.56, "optB88-vdW": 0.59, "RPBE": 0.53}}, "top_above_the_free_molecule_eV": {"covered": {"rev-vdW-DF2": -1.9, "r²SCAN+rVV10": -2.69, "optB88-vdW": -1.73, "RPBE": 0.86, "range": "3.55 eV, 198% of their mean size (0.96 eV without RPBE)", "signs": "differ, but only by RPBE's"}, "clean": {"rev-vdW-DF2": -3.49, "r²SCAN+rVV10": -4.24, "optB88-vdW": -3.49, "RPBE": -0.97}}, "rise_of_the_top_from_the_clean_face_eV": {"rev-vdW-DF2": 1.58, "r²SCAN+rVV10": 1.54, "optB88-vdW": 1.76, "RPBE": 1.84, "range": "0.30 eV, 18% of their mean size (0.22 eV without RPBE)", "signs": "agree"}, "entrance": "PET-MAD pressed the molecule through the layer onto the slab and lifted it off in several ways, and DFT relaxed only the highest point of the lowest one or two, with the height of its centre held and springs that keep its bonds from stretching far, which can raise it. A point whose layer then moved by over 0.8 Å is passed over, so the easiest way in may be lower. It lay 3.6 Å from the slab, and at -0.70 eV against the free molecule in rev-vdW-DF2. So no clear barrier over the gas was seen, but the potential may hide one further in. The layer moved by up to 0.3 Å in that relaxation, so a point further in may lie higher.", "rates": {"about": "By transition-state theory, at kT/h over the highest in free energy of the top and the two sides, with no tunnelling, diffusion or count of equivalent paths. Where two fragments meet, a constant is per site, and is to be multiplied by both coverages. The adsorbate's atoms vibrate harmonically on a rigid slab, with imaginary modes and those under 50 cm⁻¹ raised to that, which understates the entropy of what is loosely bound. They leave out the layer's own vibrations and the entropy of its arrangements. The products apart have no energy here, so no rise to them is counted.", "°C": [200, 300, 400], "forward": {"rev-vdW-DF2_zero_point_change_to_the_top_eV": -0.02, "rev-vdW-DF2_prefactor_over_the_top_at_300_°C_per_s": "4.3e+13", "log10_rate_constant_per_s": {"rev-vdW-DF2": [2.7, 4.6, 6.0], "r²SCAN+rVV10": [1.3, 3.5, 5.1], "optB88-vdW": [2.7, 4.7, 6.0], "RPBE": [7.0, 8.2, 9.0], "range": [5.7, 4.7, 3.9], "range_without_RPBE": [1.4, 1.2, 0.9]}}, "from_the_gas": {"about": "Of an ideal gas that is trapped at every collision, and then either leaves or takes this step, on 15 sites a nm². It assumes a free way to where the path begins, which may be a ready hole in the layer, so the real chance may be orders of magnitude lower.", "collisions_per_site_and_s_at_10_Pa": [4200.0, 3800.0, 3500.0], "log10_chance_per_collision_if_the_way_in_is_free": {"rev-vdW-DF2": [0.0, 0.0, 0.0], "r²SCAN+rVV10": [0.0, 0.0, 0.0], "optB88-vdW": [0.0, 0.0, 0.0], "RPBE": [-14.2, -12.6, -11.5], "range": [14.2, 12.6, 11.5], "range_without_RPBE": [0.0, 0.0, 0.0]}}}, "in_rev-vdW-DF2": {"apart": {"Rh(hfac)(CO)2*": "Rh to 5 Rh; C to 1 Rh (×5); O to 1 Rh (×2)"}, "along_the_path": {"before": {"eV_against_the_top_on_the_structures_mesh": -0.28, "parting_Rh1–O6_Å": 2.16, "bonded": "Rh to 5 Rh; C to 1 Rh (×4); O to 1 Rh"}, "top": {"eV_against_the_top_on_the_structures_mesh": 0.0, "parting_Rh1–O6_Å": 2.21, "bonded": "Rh to 5 Rh; C to 1 Rh (×4); O to 1 Rh"}, "after": {"eV_against_the_top_on_the_structures_mesh": -0.7, "parting_Rh1–O6_Å": 2.16, "bonded": "Rh to 5 Rh; C to 1 Rh (×4); O to 1 Rh"}}, "at_the_top": {"bonds_to_the_slab_Å": {"Rh1–Rh(s)": [2.71, 2.75, 2.77, 2.81, 2.85], "C2–Rh(s)": [1.96], "C4–Rh(s)": [1.95], "C8–Rh(s)": [2.18], "C10–Rh(s)": [2.13], "O11–Rh(s)": [2.36]}, "own_bonds_Å": {"Rh1–C2": 2.03, "C2–O3": 1.18, "Rh1–C4": 2.07, "C4–O5": 1.17, "Rh1–O6": 2.21, "O6–C7": 1.25, "C7–C8": 1.45, "C8–C10": 1.48, "C10–O11": 1.32, "C10–C12": 1.54, "C12–F13": 1.36, "C12–F14": 1.35, "C12–F15": 1.35, "C7–C16": 1.55, "C16–F17": 1.34, "C16–F18": 1.36, "C16–F19": 1.35}, "bader_charge_e": -0.82, "bader_charges_e": {"Rh1": 0.45, "C2": 0.84, "O3": -1.06, "C4": 0.88, "O5": -1.06, "O6": -1.09, "C7": 0.87, "C8": -0.11, "C10": 0.61, "O11": -0.99, "C12": 1.75, "F13": -0.61, "F14": -0.63, "F15": -0.63, "C16": 1.75, "F17": -0.63, "F18": -0.64, "F19": -0.61}, "work_function_eV": {"the_layer_alone": 5.7, "with_it": 5.84}, "wavenumbers_cm-1": "78i 35 44 48 50 52 58 62 70 82 95 101 105 138 159 193 195 210 227 254 255 291 304 330 347 365 368 396 398 421 425 441 481 499 544 555 602 637 676 713 764 811 894 990 1048 1062 1077 1105 1118 1168 1212 1253 1367 1495 1817 1856 3034", "to_the_nearest_spectators_Å": ["F17–H(l) 2.89", "C4–H(l) 2.90", "F14–H(l) 2.94"], "structure_Å": "Rh1 0.00 0.00 1.01; C2 -0.65 -1.80 1.67; O3 -0.28 -2.40 2.62; C4 -1.63 0.97 1.85; O5 -1.78 1.36 2.95; O6 1.14 1.48 2.18; C7 2.29 1.95 2.33; C8 3.57 1.34 2.05; H9 4.41 1.78 2.60; C10 3.64 -0.13 1.92; O11 2.62 -0.79 1.38; C12 4.38 -0.87 3.05; F13 3.70 -0.71 4.22; F14 4.49 -2.19 2.82; F15 5.62 -0.36 3.22; C16 2.32 3.30 3.10; F17 1.27 4.07 2.78; F18 3.45 4.02 2.86; F19 2.28 3.04 4.42; Rh(s) -0.26 1.23 -1.46; Rh(s) 0.27 -1.38 -1.47; Rh(s) 2.14 0.37 -0.77; Rh(s) -2.40 0.84 0.07; Rh(s) -1.80 -1.87 0.09; Rh(s) 3.93 2.10 0.04; Rh(s) 4.54 -0.51 0.03; H(l) 2.25 5.86 0.76; H(l) -4.15 0.46 0.52; H(l) 3.39 -3.58 0.47"}}, "notes": ["Rh(hfac)(CO)2* is bound differently on the clean face (Rh to 5 Rh; C to 1 Rh (×4); O to 1 Rh), so the two faces' values are of unlike states.", "In RPBE the reactant lies above the free molecule at this structure, so barriers and rates from that state mean little there."], "run_times": ["a search for a fragment's layers with the learned potential PET-MAD (162 atoms): 3,652 s on 16 vCPUs (AMD EPYC).", "anneals by molecular dynamics, and relaxations with a learned potential, and not DFT (138 atoms): 184 s on one shared H100.", "relaxations with a learned potential, and not DFT (138 atoms): 1 s on one shared H100.", "rev-vdW-DF2 relaxation of a slab in our DFT code, 4 runs (138 atoms): 109 to 447 s each on 16 vCPUs (AMD EPYC, Intel Xeon).", "rev-vdW-DF2 single point on a slab in our DFT code, with a search for lower electronic states, 4 runs (138 to 157 atoms): 83 to 1,999 s each on 16 vCPUs (AMD EPYC, Intel Xeon).", "a search for a fragment's poses with the learned potential PET-MAD (139 atoms): 3,197 s on 16 vCPUs (Intel Xeon).", "a search for a step's saddles with the learned potential PET-MAD, 3 runs (139 to 157 atoms): 2,907 to 6,146 s each on 16 vCPUs (AMD EPYC, Intel Xeon).", "a search for a fragment's poses among spectators with the learned potential PET-MAD (157 atoms): 2,618 s on 16 vCPUs (Intel Xeon).", "rev-vdW-DF2 search for a saddle and its ends in our DFT code, with the learned potential PET-MAD choosing the steps, 2 runs (157 atoms): 8,185 to 11,142 s each on 16 vCPUs (AMD EPYC, Intel Xeon).", "r²SCAN+rVV10 single point on a slab in our DFT code, with a search for lower electronic states, 2 runs (138 to 157 atoms): 434 to 684 s each on 16 vCPUs (Intel Xeon).", "optB88-vdW single point on a slab in our DFT code, with a search for lower electronic states, 2 runs (138 to 157 atoms): 158 to 294 s each on 16 vCPUs (Intel Xeon).", "RPBE single point on a slab in our DFT code, with a search for lower electronic states, 2 runs (138 to 157 atoms): 91 to 447 s each on 16 vCPUs (Intel Xeon).", "rev-vdW-DF2 force constants of an adsorbate by finite differences in our DFT code, 4 runs (157 atoms): 2,545 to 5,031 s each on 16 vCPUs (Intel Xeon)."]}